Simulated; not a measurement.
{"formula": "BiAl2S4", "space_group": "P4/nnc", "property": "lattice thermal conductivity", "of": {"temperature_K": 600}, "method": {"name": "the phonons' Boltzmann equation with three-phonon, four-phonon and isotope scattering, and wave-like tunnelling between branches, on forces from r²SCAN", "program": "The DFT code, phono3py 4.13 and FourPhonon 1.3, with our own scripts for the force constants", "known_error": "In our test of r²SCAN near 300 K on 44 crystals that are bonded in three dimensions, it lay typically 13% above single crystals' measured values and 50% above polycrystals', and one in ten was off by a factor of 2."}, "notes": ["The crystal is taken as perfectly ordered, and any mixing of its elements on one kind of site, as in a solid solution, would usually lower the conductivity, and greatly if their masses differ widely.", "The conductivity is a mean over directions, for the perfect lattice as it is at 0 K, whether or not that survives to this temperature.", "The force constants were fitted to the forces in 50 randomly displaced supercells, with Born charges found by perturbation theory with r²SCAN.", "The strongest bonds set the cubic forces' share, which says little of a loosely held atom.", "The carriers' medians are weighted by the heat that each mode carries, and that of the free path needn't be the product of the other two. These medians follow whichever modes still carry the heat, so more scattering can raise them.", "The carriers' speed along a direction is only its part that way, and the figures that name no direction are of the mean.", "Branches are counted from the lowest at each wavevector.", "The phonons' mesh has 245 wavevectors, and a listed mode's share of the heat is that of all its equivalent wavevectors together. The modes nearest Γ also stand for the longer waves that the mesh misses, so their shares, and those of the lowest frequencies, depend on the mesh.", "Tunnelling between branches is in the conductivity, and is left out of the shares of the heat and of the medians.", "The grains' walls are taken to scatter every phonon. The values by axis within one grain have the bulk crystal's tunnelling.", "Wavevectors q are in the reciprocal axes of the conventional cell.", "The vibrations are calculated without spin–orbit coupling, which can shift them with such heavy atoms.", "The remaining notes are on the crystal's structure and ground state.", "Without spin–orbit coupling, the gap in r²SCAN of a compound of Pb, Bi or Po can be far wider than the real one, as it is in PbTe and Bi₂Te₃.", "With spin–orbit coupling a gap in r²SCAN is usually too narrow, so it needn't be nearer the real one than the gap without."], "caution": "Some of these results are doubtful; see the notes after them.", "structure": {"origin_choice": 2, "cell": {"a": 7.621, "c": 11.944}, "sites": [["Bi", "4e", 0.25, 0.25, 0.1188], ["Al", "4c", 0.25, 0.75, 0.75], ["Al", "4d", 0.25, 0.75, 0], ["S", "16k", 0.0895, 0.5944, 0.6251]], "relaxed_in": "r²SCAN", "starting_structure": "a calculated one from the Materials Project"}, "values": {"conductivity_W_per_m_K": 2.7, "conductivity_by_axis_W_per_m_K": {"a": 1.9, "b": 1.9, "c": 4.2}, "isotopically_pure_conductivity_W_per_m_K": 2.7, "conductivity_in_100_nm_grains_W_per_m_K": 1.9, "conductivity_by_axis_within_one_100_nm_grain_W_per_m_K": {"a": 1.3, "b": 1.3, "c": 3.2}, "frequency_below_which_heat_is_carried_in_100_nm_grains_cm-1": {"50%": 51, "90%": 264}, "percent_of_heat_by_the_lowest_three_branches_in_100_nm_grains": 41, "lattice_thermal_diffusivity_mm2_per_s": 1.7, "isochoric_heat_capacity_MJ_per_m3_K": 1.61, "heat_carriers": {"median_free_path_nm": 28, "median_speed_km_per_s": 2.1, "median_lifetime_ps": 17, "percent_of_heat_capacity_that_carries_half_the_heat": 1.2}, "heat_carriers_along_the_best_direction": {"median_speed_km_per_s": 2.4, "median_lifetime_ps": 4.2, "percent_of_heat_capacity_that_carries_half_the_heat": 0.97}, "heat_carriers_along_the_worst_direction": {"median_speed_km_per_s": 1.6, "median_lifetime_ps": 23, "percent_of_heat_capacity_that_carries_half_the_heat": 0.32}, "frequency_below_which_heat_is_carried_cm-1": {"50%": 35, "90%": 243}, "percent_of_heat_by_frequency_cm-1": {"0 to 50": 63, "50 to 100": 6, "100 to 150": 16, "150 to 200": 3, "200 to 250": 4, "250 to 300": 5, "over 300": 4}, "percent_of_heat_by_branch": {"1": 21, "2": 18, "3": 17, "4": 4, "5": 4, "6": 1, "7 to 84": 35}, "modes_that_carry_the_most_heat": [{"branch": 3, "at": "q = (1/7, 0, 1/5)", "equivalent_wavevectors": 8, "frequency_cm-1": 31, "speed_km_per_s": 2.9, "lifetime_ps": 35, "percent_of_heat": 3.7}, {"branch": 2, "at": "q = (1/7, 0, 0)", "equivalent_wavevectors": 4, "frequency_cm-1": 13, "speed_km_per_s": 2.1, "lifetime_ps": 100, "percent_of_heat": 3.6}, {"branch": 3, "at": "q = (0, 0, 1/5)", "equivalent_wavevectors": 2, "frequency_cm-1": 27, "speed_km_per_s": 3.9, "lifetime_ps": 66, "percent_of_heat": 3.4}, {"branch": 3, "at": "q = (1/7, 0, 0)", "equivalent_wavevectors": 4, "frequency_cm-1": 23, "speed_km_per_s": 3.5, "lifetime_ps": 32, "percent_of_heat": 3.1}, {"branch": 1, "at": "q = (1/7, 0, 0)", "equivalent_wavevectors": 4, "frequency_cm-1": 10, "speed_km_per_s": 1.6, "lifetime_ps": 150, "percent_of_heat": 3.1}, {"branch": 2, "at": "q = (1/7, 0, 1/5)", "equivalent_wavevectors": 8, "frequency_cm-1": 23, "speed_km_per_s": 2.5, "lifetime_ps": 37, "percent_of_heat": 2.8}, {"branch": 1, "at": "q = (1/7, 0, 1/5)", "equivalent_wavevectors": 8, "frequency_cm-1": 16, "speed_km_per_s": 1.8, "lifetime_ps": 60, "percent_of_heat": 2.5}, {"branch": 1, "at": "q = (1/7, 1/7, 1/5)", "equivalent_wavevectors": 8, "frequency_cm-1": 25, "speed_km_per_s": 2.1, "lifetime_ps": 44, "percent_of_heat": 2.3}], "heat_capacity_weighted_anharmonic_linewidth_percent_of_frequency": 3.4, "cubic_forces_at_classical_thermal_displacements_percent_of_harmonic": 24, "four_phonon_percent_of_heat_carrying_phonons_scattering": 14, "tunnelling_percent_of_conductivity": 11}, "ground_state": {"method": "r²SCAN", "program": "dft", "energy_above_hull_meV_per_atom": 0, "magnetic_order": "none"}, "notes_on_the_results": {"notes": ["The conductivity would be 15% higher without four-phonon scattering, and 1% lower in the relaxation-time approximation.", "Our own correction for the longest sound waves, which phono3py's mesh samples poorly, gives 12% of the conductivity.", "Tunnelling isn't calculated again for the mean values without four-phonon scattering, with one isotope of each element and in grains, but is held at 0.30 W/(m K).", "By the fitted force constants, the lowest optical mode at Γ is 38 cm⁻¹, moving the atoms mostly perpendicular to c, with 79% of its kinetic energy on Bi and 16% on S; and the lowest mode of the waves that double the cell, at Z, is 27 cm⁻¹, moving the atoms mostly perpendicular to c, with 67% of its kinetic energy on Bi and 24% on S. Under 40 cm⁻¹ the fit can be off by tens of cm⁻¹, and can hide a weak instability.", "A separate calculation of its harmonic spectrum, by frozen waves, found no imaginary mode at its own wavevectors."]}, "run_times": {"this_property": ["Drawing of randomly displaced supercells: 2 s on 4 vCPUs (Intel Xeon).", "r²SCAN single point, 27 runs: from 25 s (84 atoms, 4 k-points) to 2.9 min (84 atoms, 12 k-points) on 4 vCPUs, summing to 27 min.", "r²SCAN single point, 9 runs: from 3 s (140 atoms, 2 k-points) to 4 s (140 atoms, 2×2×2 k-mesh) on one H100 GPU, summing to 28 s.", "r²SCAN single point, 18 runs: from 9 s (84 atoms, 4 k-points) to 66 s (140 atoms, 2×2×2 k-mesh) on 16 vCPUs, summing to 8.0 min.", "r²SCAN DFPT permittivity and Born charges with their ground state (28 atoms, 18 k-points, further k-points of its own for the field's response): 33 s on 16 vCPUs (AMD EPYC).", "phono3py and FourPhonon, phonon Boltzmann transport with three-phonon scattering and randomly sampled four-phonon processes, after a fit of force constants to given forces (28 atoms, 245 three-phonon q-points): 4.4 min on 16 vCPUs (AMD EPYC).", "Together these used 5.3 vCPU-hours and 28 s of an H100."]}}